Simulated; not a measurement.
{"formula": "La2CuCoO6", "space_group": "P2_1/c", "property": "Bader charges", "method": {"name": "r²SCAN+U (U = 3 eV on Cu and 2.3 eV on Co), with Bader's analysis of the density", "program": "our DFT code", "known_error": "In our tests on over 100 crystals, our DFT code's and VASP's mean charges of an element differed by 0.01 e in the median, and by about 0.3 e at most, in perchlorates, where our DFT code's match a calculation with all the electrons."}, "notes": ["A Bader charge is not an oxidation state: in a salt it's usually smaller, and in an alloy it also counts how the atoms share the space.", "Our own script averages the atoms' charges, and gives any maximum of the density on a bond between two like atoms of a non-metal or metalloid to those atoms.", "The remaining notes are on the crystal's structure and ground state.", "In our tests on ten oxides and oxychlorides of divalent Cu, the gap in r²SCAN with a U missed measured ones by 0.4 eV on average, and was from 1.0 too narrow to 0.4 too wide.", "r²SCAN+U can choose the wrong magnetic order, or give one to a crystal that really has none.", "Where Cu is beyond divalent, the gap and the moments can be false: r²SCAN with a U gave both to LaCuO₃, whose films are paramagnetic metals (Wang et al., arXiv:2504.07369, 2025)."], "structure": {"cell": {"a": 5.531, "b": 5.467, "c": 9.547, "beta": 125.83}, "sites": [["La", "4e", 0.2537, 0.0233, 0.7489], ["Cu", "2a", 0, 0, 0], ["Co", "2d", 0.5, 0, 0.5], ["O", "4e", 0.1855, 0.0036, 0.2517], ["O", "4e", 0.2623, 0.7262, 0.0361], ["O", "4e", 0.3124, 0.2304, 0.0368]], "relaxed_in": "r²SCAN+U (U = 3 eV on Cu and 2.3 eV on Co)", "starting_structure": "a calculated one from the Alexandria database"}, "values": {"mean_charges_e": {"La": 2.17, "Cu": 1.37, "Co": 1.71, "O": -1.24}, "mean_basin_volumes_Å3": {"La": 17.2, "Cu": 7.4, "Co": 7.0, "O": 11.4}}, "ground_state": {"method": "r²SCAN+U", "program": "our DFT code", "energy_above_hull_meV_per_atom": 4, "magnetic_order": "ferrimagnetic", "kind_of_order_is_decided_in_this_method": false}, "notes_on_the_results": {"notes": ["The remaining notes are on the crystal's structure and ground state.", "In r²SCAN+U, a start with all its Co switched from high to low spin relaxes to about 91 meV per switched Co above the ground state. A start with 1 of a cell's 2 Co atoms switched from high to low spin relaxes to about 64 meV per switched Co above the ground state. Any remaining spins were started in one order, so each figure includes whatever that costs against their best order. The balance between spin states depends strongly on the U, so the real crystal may be in another.", "A state with lower spins lies too close for these few starts to rule it out, so the kind of order isn't decided.", "Its competing phases had fewer starts in their searches, so one with Co may have a lower state too, which would raise the energy above the hull."]}, "run_times": {"this_property": ["Our DFT code, r²SCAN+U single point with Bader charges (20 atoms, 160 k-points, spin-polarised): 2.5 min on 16 vCPUs (Intel Xeon)."]}}